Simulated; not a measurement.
{"pair": "Mg–Ni", "atomic_numbers": [12, 28], "series": ["Short-range repulsion between Mg and another atom", "Short-range repulsion between Ni and another atom"], "about": "The energy of two neutral atoms as they're pushed together, over that of the separate atoms in the same method. It sets how an ion scatters and slows in plasma etching, sputtering and implantation. Each value is that of the lowest electronic state found with the nuclei at rest. A real collision can be too fast to stay in that state, and can eject electrons, and in a solid the neighbours change the last few eV.", "method": "All-electron calculations in PySCF, spin-unrestricted, with scalar relativity (spin-free X2C), Gaussian nuclei, density fitting and no spin–orbit coupling. The basis is Dyall's uncontracted all-electron triple-zeta one, to which we added even-tempered diffuse functions, and d and f functions in its gaps. It has no counterpoise correction. Of the functionals, r²SCAN is the main one, and only ωB97M-V has a term for dispersion.", "search": "At each distance r²SCAN searched the spins and the numbers of filled σ, π, δ and φ orbitals, in the like double-zeta basis, with real orbitals and the symmetry C2v. It moved one electron at a time, tried the neighbouring distances' configurations and orbitals, and tried opposite spins on the two atoms. The other methods ranked up to twelve of its configurations within 2 eV of its lowest, in that basis. Its own lowest few and each of theirs were then run in the triple-zeta basis, where each method gives its lowest. They all start from r²SCAN's orbitals, so they can miss a state that it puts higher or lacks, as where Hartree–Fock would part the two spins further, or slide into another of the same symmetry. No solution's stability was tested, so one may be a saddle point, and too high. For each free atom, up to eight within 2 eV were run in every method. A d-block atom was also run from every high-spin filling of its s and d orbitals, and of their hybrids. Under about 100 eV, Hartree–Fock then made a like search of its own for the pair, and gives the lower of its two results. MP2 and CCSD(T) weren't run on that search's states.", "correlated_methods": "CCSD(T) is unrestricted MP2 in the triple-zeta basis, plus the difference between CCSD(T) and MP2 in the double-zeta one, without its highest empty orbitals. For the pair it's the lowest over the configurations that are lowest in r²SCAN, ωB97M-V or MP2. A run with an amplitude over 0.6 has broken down, and isn't counted, for the pair or for an atom. CCSD(T) also needs the same Hartree–Fock determinant in both bases. So under 100 eV it isn't given where a jump in the difference between their MP2 correlation energies suggests otherwise, as at about 0.2% of points. MP2 and CCSD(T) correlate the outer 28 of the 40 electrons, and are given only at distances where a gap still lies between those and the rest. In MP2 tests of four heavy pairs that freeze shallow shells, that raised the repulsion by up to 4% at 20 to 110 eV, and by up to 16% at a few eV.", "formulas": "ZBL, Kr–C and Molière aren't calculations of this pair. They're the general screened Coulomb formulas that simulators of sputtering and implantation use, with the last two on Firsov's screening length, as in SDTrimSP's manual (Mutzke et al., report IPP 2019-02).", "numerical_checks": "A sample of 89 pairs was searched again, about twice as widely. Atoms with open d shells are the hardest to search, and there is one such atom in 39 of those pairs, and two in 14. Of the sample's 1845 distances, the second search was over 0.05 eV lower at 5 (at worst by 0.08 eV, for Mg–La at 2.2 Å, or 4% of its energy of 2.11 eV), and the first at 4 (at worst by 0.12 eV, for Br–Zr at 2 Å, or 7.1% of its energy of -1.67 eV). At 24 test geometries of 12 pairs, a much finer grid, exact integrals on the same density, and dropping fewer nearly dependent functions each moved r²SCAN's repulsion by at most 0.004 eV, and at most 0.7%.", "lab_check": "This sort of pair hasn't been checked against measurements, which we have only for pairs of noble gases. Pairs of noble gases missed our check against 26 curves of 14 pairs, which were fitted to the scattering of fast beams between 1954 and 1974, and mostly come from one review (Leonas, Sov. Phys. Usp. 15, 266 (1973)). At the middles of those curves, from 0.4 to 78 eV, r²SCAN's closest approach is off by a mean 5.4% (the mark was 5%, the signed mean is +3.7% and the worst 13%), CCSD(T)'s by 5.4% and the ZBL formula's by 9.7%. In its changes between pairs, of a mean 0.61 Å, r²SCAN is off by 21% (the mark was a third), with the right sign in 219 of the 222 over 0.1 Å.", "doubts": ["Some of these results are doubtful; see the notes after them."], "free_atoms_in_r²SCAN": {"Mg": {"spin": 0, "highest_filled_level_eV": -4.82}, "Ni": {"spin": 2, "highest_filled_level_eV": -5.01}}, "energies_eV": [{"distance_Å": 0.15, "r²SCAN": 11282.9, "LDA": 11270.4, "PBE0": 11280.8, "ωB97M-V": 11285.0, "Hartree–Fock": 11286.0, "MP2": 11286.4, "CCSD(T)": 11285.2, "ZBL": 11295.4, "Kr–C": 11444.2, "Molière": 10976.4}, {"distance_Å": 0.2, "r²SCAN": 6448.4, "LDA": 6437.5, "PBE0": 6446.3, "ωB97M-V": 6450.0, "Hartree–Fock": 6449.4, "MP2": 6450.1, "CCSD(T)": 6448.8, "ZBL": 6504.8, "Kr–C": 6652.6, "Molière": 6424.1}, {"distance_Å": 0.25, "r²SCAN": 4111.6, "LDA": 4101.3, "PBE0": 4109.4, "ωB97M-V": 4113.1, "Hartree–Fock": 4113.0, "MP2": 4113.3, "CCSD(T)": 4112.0, "ZBL": 4067.6, "Kr–C": 4216.8, "Molière": 4132.5}, {"distance_Å": 0.3, "r²SCAN": 2706.9, "LDA": 2698.5, "PBE0": 2705.3, "ωB97M-V": 2707.9, "Hartree–Fock": 2709.4, "MP2": 2708.7, "CCSD(T)": 2707.8, "ZBL": 2688.2, "Kr–C": 2826.8, "Molière": 2835.0}, {"distance_Å": 0.35, "r²SCAN": 1818.5, "LDA": 1811.7, "PBE0": 1817.2, "ωB97M-V": 1819.3, "Hartree–Fock": 1820.1, "MP2": 1819.4, "CCSD(T)": 1818.6, "ZBL": 1850.6, "Kr–C": 1971.0, "Molière": 2036.0}, {"distance_Å": 0.4, "r²SCAN": 1261.5, "LDA": 1255.6, "PBE0": 1260.7, "ωB97M-V": 1262.4, "Hartree–Fock": 1264.1, "MP2": 1262.5, "CCSD(T)": 1261.9, "ZBL": 1315.3, "Kr–C": 1415.6, "Molière": 1511.8}, {"distance_Å": 0.45, "r²SCAN": 902.5, "LDA": 896.9, "PBE0": 902.0, "ωB97M-V": 903.4, "Hartree–Fock": 906.8, "MP2": 903.5, "CCSD(T)": 903.4, "ZBL": 959.2, "Kr–C": 1040.8, "Molière": 1150.6}, {"distance_Å": 0.5, "r²SCAN": 662.6, "LDA": 657.3, "PBE0": 662.2, "ωB97M-V": 663.5, "Hartree–Fock": 668.0, "MP2": 663.3, "CCSD(T)": 663.7, "ZBL": 714.6, "Kr–C": 780.0, "Molière": 892.3}, {"distance_Å": 0.6, "r²SCAN": 380.3, "LDA": 376.0, "PBE0": 379.9, "ωB97M-V": 381.3, "Hartree–Fock": 384.7, "MP2": 381.2, "CCSD(T)": 381.3, "ZBL": 417.1, "Kr–C": 459.0, "Molière": 558.3}, {"distance_Å": 0.7, "r²SCAN": 231.1, "LDA": 227.8, "PBE0": 231.0, "ωB97M-V": 232.1, "Hartree–Fock": 235.1, "MP2": 232.1, "CCSD(T)": 232.2, "ZBL": 256.4, "Kr–C": 283.6, "Molière": 362.2}, {"distance_Å": 0.8, "r²SCAN": 141.0, "LDA": 138.3, "PBE0": 141.0, "ωB97M-V": 142.0, "Hartree–Fock": 145.1, "MP2": 141.7, "CCSD(T)": 141.9, "ZBL": 163.7, "Kr–C": 182.0, "Molière": 240.8}, {"distance_Å": 0.9, "r²SCAN": 84.88, "LDA": 82.46, "PBE0": 85.12, "ωB97M-V": 85.92, "Hartree–Fock": 88.98, "MP2": 84.93, "CCSD(T)": 85.59, "ZBL": 107.7, "Kr–C": 120.3, "Molière": 162.8}, {"distance_Å": 1.0, "r²SCAN": 51.0, "LDA": 48.83, "PBE0": 51.38, "ωB97M-V": 52.1, "Hartree–Fock": 55.14, "MP2": 50.92, "CCSD(T)": 51.6, "ZBL": 72.57, "Kr–C": 81.41, "Molière": 111.6}, {"distance_Å": 1.1, "r²SCAN": 31.14, "LDA": 29.16, "PBE0": 31.64, "ωB97M-V": 32.23, "Hartree–Fock": 35.38, "MP2": 31.75, "CCSD(T)": 31.83, "ZBL": 49.86, "Kr–C": 56.13, "Molière": 77.26}, {"distance_Å": 1.2, "r²SCAN": 19.41, "LDA": 17.55, "PBE0": 19.96, "ωB97M-V": 20.38, "Hartree–Fock": 23.76, "MP2": 20.66, "CCSD(T)": 20.32, "ZBL": 34.85, "Kr–C": 39.27, "Molière": 53.95}, {"distance_Å": 1.3, "r²SCAN": 12.29, "LDA": 10.55, "PBE0": 12.84, "ωB97M-V": 13.14, "Hartree–Fock": 16.75, "MP2": 10.89, "CCSD(T)": 12.63, "ZBL": 24.73, "Kr–C": 27.8, "Molière": 37.94}, {"distance_Å": 1.4, "r²SCAN": 7.811, "LDA": 6.182, "PBE0": 8.351, "ωB97M-V": 8.587, "Hartree–Fock": 12.35, "MP2": 6.272, "CCSD(T)": 8.121, "ZBL": 17.79, "Kr–C": 19.87, "Molière": 26.84}, {"distance_Å": 1.5, "r²SCAN": 4.915, "LDA": 3.377, "PBE0": 5.45, "ωB97M-V": 5.635, "Hartree–Fock": 9.022, "MP2": 3.242, "CCSD(T)": 5.217, "ZBL": 12.97, "Kr–C": 14.31, "Molière": 19.08}, {"distance_Å": 1.6, "r²SCAN": 3.007, "LDA": 1.536, "PBE0": 3.535, "ωB97M-V": 3.688, "Hartree–Fock": 6.752, "CCSD(T)": 3.294, "ZBL": 9.558, "Kr–C": 10.37, "Molière": 13.63}, {"distance_Å": 1.8, "r²SCAN": 0.879, "LDA": -0.461, "PBE0": 1.149, "ωB97M-V": 1.495, "Hartree–Fock": 4.048, "CCSD(T)": 1.179, "ZBL": 5.363, "Kr–C": 5.533, "Molière": 7.031}, {"distance_Å": 2.0, "r²SCAN": -0.417, "LDA": -1.21, "PBE0": -0.171, "ωB97M-V": 0.166, "Hartree–Fock": 2.681, "MP2": -2.03, "CCSD(T)": -0.027, "ZBL": 3.124, "Kr–C": 2.998, "Molière": 3.673}, {"distance_Å": 2.2, "r²SCAN": -0.957, "LDA": -1.534, "PBE0": -0.748, "ωB97M-V": -0.419, "Hartree–Fock": 2.001, "MP2": -2.219, "CCSD(T)": -0.577, "ZBL": 1.879, "Kr–C": 1.643, "Molière": 1.938}], "closest_approach": {"about": "The turning point of a head-on collision with that energy in the centre-of-mass frame, by interpolating each method's energies.", "values": [{"energy_eV": 1, "distance_Å": {"r²SCAN": 1.785, "LDA": 1.639, "PBE0": 1.817, "ωB97M-V": 1.86, "MP2": 1.612, "CCSD(T)": 1.823, "ZBL": 2.463, "Kr–C": 2.368, "Molière": 2.41}, "formulas'_errors_in_%_of_r²SCAN's_distance": {"ZBL": 38.0, "Kr–C": 32.6, "Molière": 35.0}, "of_the_methods_but_Hartree–Fock": {"spread_in_%_of_r²SCAN's_distance": 13.9, "against_ZBL": "all stop the atoms closer together"}}, {"energy_eV": 3, "distance_Å": {"r²SCAN": 1.6, "LDA": 1.517, "PBE0": 1.635, "ωB97M-V": 1.65, "Hartree–Fock": 1.939, "MP2": 1.51, "CCSD(T)": 1.62, "ZBL": 2.016, "Kr–C": 2.0, "Molière": 2.063}, "formulas'_errors_in_%_of_r²SCAN's_distance": {"ZBL": 25.9, "Kr–C": 24.9, "Molière": 28.9}, "of_the_methods_but_Hartree–Fock": {"spread_in_%_of_r²SCAN's_distance": 8.7, "against_ZBL": "all stop the atoms closer together"}}, {"energy_eV": 10, "distance_Å": {"r²SCAN": 1.346, "LDA": 1.31, "PBE0": 1.358, "ωB97M-V": 1.364, "Hartree–Fock": 1.467, "MP2": 1.315, "CCSD(T)": 1.352, "ZBL": 1.585, "Kr–C": 1.611, "Molière": 1.693}, "formulas'_errors_in_%_of_r²SCAN's_distance": {"ZBL": 17.8, "Kr–C": 19.8, "Molière": 25.8}, "of_the_methods_but_Hartree–Fock": {"spread_in_%_of_r²SCAN's_distance": 4.0, "against_ZBL": "all stop the atoms closer together"}}, {"energy_eV": 30, "distance_Å": {"r²SCAN": 1.108, "LDA": 1.094, "PBE0": 1.111, "ωB97M-V": 1.115, "Hartree–Fock": 1.14, "MP2": 1.113, "CCSD(T)": 1.113, "ZBL": 1.243, "Kr–C": 1.278, "Molière": 1.368}, "formulas'_errors_in_%_of_r²SCAN's_distance": {"ZBL": 12.2, "Kr–C": 15.3, "Molière": 23.5}, "of_the_methods_but_Hartree–Fock": {"spread_in_%_of_r²SCAN's_distance": 1.9, "against_ZBL": "all stop the atoms closer together"}}, {"energy_eV": 100, "distance_Å": {"r²SCAN": 0.868, "LDA": 0.863, "PBE0": 0.868, "ωB97M-V": 0.87, "Hartree–Fock": 0.876, "MP2": 0.868, "CCSD(T)": 0.869, "ZBL": 0.918, "Kr–C": 0.947, "Molière": 1.03}, "formulas'_errors_in_%_of_r²SCAN's_distance": {"ZBL": 5.8, "Kr–C": 9.1, "Molière": 18.6}, "of_the_methods_but_Hartree–Fock": {"spread_in_%_of_r²SCAN's_distance": 0.8, "against_ZBL": "all stop the atoms closer together"}}, {"energy_eV": 300, "distance_Å": {"r²SCAN": 0.647, "LDA": 0.644, "PBE0": 0.647, "ωB97M-V": 0.648, "Hartree–Fock": 0.65, "MP2": 0.648, "CCSD(T)": 0.648, "ZBL": 0.667, "Kr–C": 0.688, "Molière": 0.746}, "formulas'_errors_in_%_of_r²SCAN's_distance": {"ZBL": 3.1, "Kr–C": 6.3, "Molière": 15.2}, "of_the_methods_but_Hartree–Fock": {"spread_in_%_of_r²SCAN's_distance": 0.5, "against_ZBL": "all stop the atoms closer together"}}, {"energy_eV": 1000, "distance_Å": {"r²SCAN": 0.4342, "LDA": 0.4334, "PBE0": 0.4341, "ωB97M-V": 0.4344, "Hartree–Fock": 0.4348, "MP2": 0.4344, "CCSD(T)": 0.4344, "ZBL": 0.4432, "Kr–C": 0.4568, "Molière": 0.4772}, "formulas'_errors_in_%_of_r²SCAN's_distance": {"ZBL": 2.1, "Kr–C": 5.2, "Molière": 9.9}, "of_the_methods_but_Hartree–Fock": {"spread_in_%_of_r²SCAN's_distance": 0.2, "against_ZBL": "all stop the atoms closer together"}}, {"energy_eV": 3000, "distance_Å": {"r²SCAN": 0.2874, "LDA": 0.2871, "PBE0": 0.2874, "ωB97M-V": 0.2875, "Hartree–Fock": 0.2875, "MP2": 0.2875, "CCSD(T)": 0.2875, "ZBL": 0.2862, "Kr–C": 0.2922, "Molière": 0.292}, "formulas'_errors_in_%_of_r²SCAN's_distance": {"ZBL": -0.4, "Kr–C": 1.7, "Molière": 1.6}, "of_the_methods_but_Hartree–Fock": {"spread_in_%_of_r²SCAN's_distance": 0.2, "against_ZBL": "all stop the atoms farther apart"}}]}, "momentum_transfer_cross_section": {"about": "The classical scattering integral of 1 − cos θ over the impact area, at that energy in the centre-of-mass frame, by our own quadrature. A calculated curve counts only where it's positive, so the pair's attraction is left out. The nuclear stopping is the energy that the moving atom loses to one at rest, integrated over the impact area, and so is that area times half its loss in a head-on collision. It's for the elements' mean masses, and leaves out electronic stopping.", "values": [{"energy_eV": 100, "area_Å²": {"r²SCAN": 2.76, "LDA": 2.73, "PBE0": 2.76, "ωB97M-V": 2.77, "MP2": 2.78, "CCSD(T)": 2.77, "ZBL": 3.21, "Kr–C": 3.42, "Molière": 4.01}, "formulas'_errors_in_%_of_r²SCAN's_area": {"ZBL": 16.4, "Kr–C": 23.8, "Molière": 45.2}, "nuclear_stopping": {"Mg on Ni": {"energy_in_the_laboratory_eV": 141, "eV_Å²": {"r²SCAN": 162.0, "ZBL": 188.0}}, "Ni on Mg": {"energy_in_the_laboratory_eV": 341, "eV_Å²": {"r²SCAN": 390.0, "ZBL": 454.0}}}}, {"energy_eV": 300, "area_Å²": {"r²SCAN": 1.64, "LDA": 1.63, "PBE0": 1.64, "ωB97M-V": 1.64, "MP2": 1.65, "CCSD(T)": 1.64, "ZBL": 1.76, "Kr–C": 1.87, "Molière": 2.22}, "formulas'_errors_in_%_of_r²SCAN's_area": {"ZBL": 7.2, "Kr–C": 14.1, "Molière": 35.4}, "nuclear_stopping": {"Mg on Ni": {"energy_in_the_laboratory_eV": 424, "eV_Å²": {"r²SCAN": 288.0, "ZBL": 309.0}}, "Ni on Mg": {"energy_in_the_laboratory_eV": 1024, "eV_Å²": {"r²SCAN": 696.0, "ZBL": 746.0}}}}, {"energy_eV": 1000, "area_Å²": {"r²SCAN": 0.78, "LDA": 0.776, "PBE0": 0.779, "ωB97M-V": 0.78, "MP2": 0.781, "CCSD(T)": 0.781, "ZBL": 0.818, "Kr–C": 0.871, "Molière": 0.99}, "formulas'_errors_in_%_of_r²SCAN's_area": {"ZBL": 4.9, "Kr–C": 11.6, "Molière": 26.9}, "nuclear_stopping": {"Mg on Ni": {"energy_in_the_laboratory_eV": 1414, "eV_Å²": {"r²SCAN": 457.0, "ZBL": 479.0}}, "Ni on Mg": {"energy_in_the_laboratory_eV": 3415, "eV_Å²": {"r²SCAN": 1100.0, "ZBL": 1160.0}}}}, {"energy_eV": 3000, "area_Å²": {"r²SCAN": 0.358, "LDA": 0.357, "PBE0": 0.358, "ωB97M-V": 0.358, "MP2": 0.359, "CCSD(T)": 0.358, "ZBL": 0.363, "Kr–C": 0.383, "Molière": 0.401}, "formulas'_errors_in_%_of_r²SCAN's_area": {"ZBL": 1.4, "Kr–C": 6.8, "Molière": 11.8}, "nuclear_stopping": {"Mg on Ni": {"energy_in_the_laboratory_eV": 4242, "eV_Å²": {"r²SCAN": 630.0, "ZBL": 638.0}}, "Ni on Mg": {"energy_in_the_laboratory_eV": 10245, "eV_Å²": {"r²SCAN": 1520.0, "ZBL": 1540.0}}}}]}, "electronic_states": {"about": "In r²SCAN. The screening is the energy as a share of the bare nuclei's repulsion. The spin is the excess of electrons with one spin over those with the other, or 2S. Where S² is well over S(S + 1), the determinant mixes several spin states, and its spin needn't be the true ground state's. Other methods' spins are given where their lowest configuration's differs. A dipole is positive if the second atom's end is. The next configuration's energy is over the lowest's, and is given only where one that was run lies within 1 eV. It has to differ in its numbers of σ, π, δ or φ electrons, or of doubly filled orbitals.", "values": [{"distance_Å": 0.15, "screening": 0.35, "electrons": "18 σ, 18 π, 4 δ", "spin": 2, "S²": 2.0, "highest_filled_level_eV": -3.5, "dipole_D": -4.08, "starts_tried": 9}, {"distance_Å": 0.2, "screening": 0.267, "electrons": "18 σ, 18 π, 4 δ", "spin": 2, "S²": 2.01, "highest_filled_level_eV": -3.69, "dipole_D": -4.22, "starts_tried": 11}, {"distance_Å": 0.25, "screening": 0.212, "electrons": "18 σ, 18 π, 4 δ", "spin": 2, "S²": 2.01, "highest_filled_level_eV": -3.57, "dipole_D": -4.06, "next_configuration_eV": 0.82, "starts_tried": 15}, {"distance_Å": 0.3, "screening": 0.168, "electrons": "20 σ, 16 π, 4 δ", "spin": 0, "S²": 0.0, "highest_filled_level_eV": -5.62, "dipole_D": -0.35, "starts_tried": 6}, {"distance_Å": 0.35, "screening": 0.132, "electrons": "20 σ, 16 π, 4 δ", "spin": 0, "S²": 0.0, "highest_filled_level_eV": -5.36, "dipole_D": 0.14, "starts_tried": 6}, {"distance_Å": 0.4, "screening": 0.104, "electrons": "20 σ, 16 π, 4 δ", "spin": 0, "S²": 0.0, "highest_filled_level_eV": -4.97, "dipole_D": 0.47, "starts_tried": 5}, {"distance_Å": 0.45, "screening": 0.0839, "electrons": "20 σ, 16 π, 4 δ", "spin": 0, "S²": 0.0, "highest_filled_level_eV": -4.51, "dipole_D": 0.64, "starts_tried": 8}, {"distance_Å": 0.5, "screening": 0.0685, "electrons": "20 σ, 16 π, 4 δ", "spin": 0, "S²": 0.0, "highest_filled_level_eV": -4.15, "dipole_D": 0.77, "next_configuration_eV": 0.9, "starts_tried": 8}, {"distance_Å": 0.6, "screening": 0.0472, "electrons": "19 σ, 17 π, 4 δ", "spin": 2, "S²": 2.01, "highest_filled_level_eV": -4.05, "dipole_D": 1.2, "next_configuration_eV": 0.41, "starts_tried": 12}, {"distance_Å": 0.7, "screening": 0.0334, "electrons": "19 σ, 17 π, 4 δ", "spin": 2, "S²": 2.01, "highest_filled_level_eV": -4.1, "dipole_D": 2.29, "next_configuration_eV": 0.09, "starts_tried": 12}, {"distance_Å": 0.8, "screening": 0.0233, "electrons": "19 σ, 17 π, 4 δ", "spin": 2, "S²": 2.0, "highest_filled_level_eV": -3.68, "dipole_D": 3.93, "next_configuration_eV": 0.25, "starts_tried": 12}, {"distance_Å": 0.9, "screening": 0.0158, "electrons": "19 σ, 17 π, 4 δ", "spin": 2, "S²": 2.0, "highest_filled_level_eV": -3.36, "dipole_D": 2.42, "spin_in_other_methods": {"LDA": 0, "MP2": 0, "CCSD(T)": 0}, "next_configuration_eV": 0.07, "starts_tried": 13}, {"distance_Å": 1.0, "screening": 0.0105, "electrons": "20 σ, 16 π, 4 δ", "spin": 0, "S²": 0.7, "highest_filled_level_eV": -3.66, "dipole_D": -0.14, "spin_in_other_methods": {"Hartree–Fock": 2}, "next_configuration_eV": 0.18, "starts_tried": 10}, {"distance_Å": 1.1, "screening": 0.00708, "electrons": "20 σ, 16 π, 4 δ", "spin": 0, "S²": 0.54, "highest_filled_level_eV": -3.92, "dipole_D": 0.15, "spin_in_other_methods": {"Hartree–Fock": 2}, "next_configuration_eV": 0.39, "starts_tried": 12}, {"distance_Å": 1.2, "screening": 0.00481, "electrons": "20 σ, 16 π, 4 δ", "spin": 0, "S²": 0.36, "highest_filled_level_eV": -3.9, "dipole_D": 0.15, "spin_in_other_methods": {"Hartree–Fock": 2, "MP2": 2}, "next_configuration_eV": 0.63, "starts_tried": 15}, {"distance_Å": 1.3, "screening": 0.0033, "electrons": "20 σ, 16 π, 4 δ", "spin": 0, "S²": 0.15, "highest_filled_level_eV": -3.86, "dipole_D": -0.03, "spin_in_other_methods": {"Hartree–Fock": 2}, "next_configuration_eV": 0.9, "starts_tried": 15}, {"distance_Å": 1.4, "screening": 0.00226, "electrons": "20 σ, 16 π, 4 δ", "spin": 0, "S²": 0.0, "highest_filled_level_eV": -3.77, "dipole_D": -0.34, "spin_in_other_methods": {"Hartree–Fock": 2}, "starts_tried": 14}, {"distance_Å": 1.5, "screening": 0.00152, "electrons": "20 σ, 16 π, 4 δ", "spin": 0, "S²": 0.0, "highest_filled_level_eV": -3.37, "dipole_D": -0.68, "spin_in_other_methods": {"Hartree–Fock": 2}, "starts_tried": 14}, {"distance_Å": 1.6, "screening": 0.000994, "electrons": "20 σ, 16 π, 4 δ", "spin": 0, "S²": 0.0, "highest_filled_level_eV": -3.09, "dipole_D": -0.9, "spin_in_other_methods": {"Hartree–Fock": 2}, "next_configuration_eV": 0.61, "starts_tried": 14}, {"distance_Å": 1.8, "screening": 0.000327, "electrons": "21 σ, 16 π, 3 δ", "spin": 2, "S²": 2.04, "highest_filled_level_eV": -3.82, "dipole_D": -0.25, "spin_in_other_methods": {"LDA": 0, "MP2": 0, "CCSD(T)": 0}, "next_configuration_eV": 0.04, "starts_tried": 15}, {"distance_Å": 2.0, "screening": -0.000172, "electrons": "21 σ, 16 π, 3 δ", "spin": 2, "S²": 2.05, "highest_filled_level_eV": -3.94, "dipole_D": -0.43, "spin_in_other_methods": {"LDA": 0, "MP2": 0}, "next_configuration_eV": 0.44, "starts_tried": 17}, {"distance_Å": 2.2, "screening": -0.000435, "electrons": "21 σ, 16 π, 3 δ", "spin": 2, "S²": 2.05, "highest_filled_level_eV": -4.05, "dipole_D": -0.68, "spin_in_other_methods": {"LDA": 0, "MP2": 0}, "next_configuration_eV": 0.34, "starts_tried": 18}]}, "convergence_with_the_basis": [{"distance_Å": 0.3, "r²SCAN_eV": {"double_zeta": 2746.1, "triple_zeta": 2706.9, "quadruple_zeta": 2704.6}, "triple_over_quadruple_in_%": 0.1}, {"distance_Å": 0.6, "r²SCAN_eV": {"double_zeta": 385.1, "triple_zeta": 380.3, "quadruple_zeta": 379.9}, "triple_over_quadruple_in_%": 0.1}, {"distance_Å": 1.1, "r²SCAN_eV": {"double_zeta": 31.42, "triple_zeta": 31.14, "quadruple_zeta": 31.13}, "triple_over_quadruple_in_%": 0.0}, {"distance_Å": 1.6, "r²SCAN_eV": {"double_zeta": 3.017, "triple_zeta": 3.007, "quadruple_zeta": 2.984}, "triple_over_quadruple_in_%": 0.8}], "against_VASP": {"about": "How close VASP's PAW files can come. These are other runs than those above: r²SCAN without spin and with Fermi smearing of 0.3 eV, for the pair and its atoms, so that both codes treat spin and occupations alike. The values are free energies. VASP had its PBE-made files, a cubic box of 11 Å and the stated cutoff. Its error is against PySCF with all electrons, and includes those of its frozen cores, its overlapping spheres, its cutoff and its box, and that of PySCF's basis. The box's reached 3.5% in tests with Cs, at 3 eV. VASP's error is given as a percentage only where the all-electron repulsion is over 3 eV. A null is a run that didn't converge or finish, as VASP's may not where its spheres overlap far.", "values": [{"distance_Å": 0.7, "all_electrons_eV": 230.8, "VASP_eV": {"Mg and Ni at 400 eV": 62.28, "Mg_pv and Ni_pv at 500 eV": 313.1, "Mg_sv_GW and Ni_sv_GW at 900 eV": 311.3}, "error_in_%": {"Mg and Ni at 400 eV": -73.0, "Mg_pv and Ni_pv at 500 eV": 35.7, "Mg_sv_GW and Ni_sv_GW at 900 eV": 34.9}}, {"distance_Å": 0.8, "all_electrons_eV": 140.7, "VASP_eV": {"Mg and Ni at 400 eV": 38.93, "Mg_pv and Ni_pv at 500 eV": 173.7, "Mg_sv_GW and Ni_sv_GW at 900 eV": 167.4}, "error_in_%": {"Mg and Ni at 400 eV": -72.3, "Mg_pv and Ni_pv at 500 eV": 23.5, "Mg_sv_GW and Ni_sv_GW at 900 eV": 19.0}}, {"distance_Å": 0.9, "all_electrons_eV": 84.41, "VASP_eV": {"Mg and Ni at 400 eV": 25.09, "Mg_pv and Ni_pv at 500 eV": 95.92, "Mg_sv_GW and Ni_sv_GW at 900 eV": 92.29}, "error_in_%": {"Mg and Ni at 400 eV": -70.3, "Mg_pv and Ni_pv at 500 eV": 13.6, "Mg_sv_GW and Ni_sv_GW at 900 eV": 9.3}}, {"distance_Å": 1.0, "all_electrons_eV": 50.65, "VASP_eV": {"Mg and Ni at 400 eV": 17.1, "Mg_pv and Ni_pv at 500 eV": 54.04, "Mg_sv_GW and Ni_sv_GW at 900 eV": 52.86}, "error_in_%": {"Mg and Ni at 400 eV": -66.2, "Mg_pv and Ni_pv at 500 eV": 6.7, "Mg_sv_GW and Ni_sv_GW at 900 eV": 4.4}}, {"distance_Å": 1.1, "all_electrons_eV": 30.82, "VASP_eV": {"Mg and Ni at 400 eV": 12.6, "Mg_pv and Ni_pv at 500 eV": 31.72, "Mg_sv_GW and Ni_sv_GW at 900 eV": 31.46}, "error_in_%": {"Mg and Ni at 400 eV": -59.1, "Mg_pv and Ni_pv at 500 eV": 2.9, "Mg_sv_GW and Ni_sv_GW at 900 eV": 2.1}}, {"distance_Å": 1.2, "all_electrons_eV": 19.07, "VASP_eV": {"Mg and Ni at 400 eV": 9.786, "Mg_pv and Ni_pv at 500 eV": 19.52, "Mg_sv_GW and Ni_sv_GW at 900 eV": 19.33}, "error_in_%": {"Mg and Ni at 400 eV": -48.7, "Mg_pv and Ni_pv at 500 eV": 2.3, "Mg_sv_GW and Ni_sv_GW at 900 eV": 1.3}}, {"distance_Å": 1.3, "all_electrons_eV": 11.92, "VASP_eV": {"Mg and Ni at 400 eV": 7.545, "Mg_pv and Ni_pv at 500 eV": 12.33, "Mg_sv_GW and Ni_sv_GW at 900 eV": 12.09}, "error_in_%": {"Mg and Ni at 400 eV": -36.7, "Mg_pv and Ni_pv at 500 eV": 3.4, "Mg_sv_GW and Ni_sv_GW at 900 eV": 1.4}}, {"distance_Å": 1.4, "all_electrons_eV": 7.413, "VASP_eV": {"Mg and Ni at 400 eV": 5.522, "Mg_pv and Ni_pv at 500 eV": 7.752, "Mg_sv_GW and Ni_sv_GW at 900 eV": 7.533}, "error_in_%": {"Mg and Ni at 400 eV": -25.5, "Mg_pv and Ni_pv at 500 eV": 4.6, "Mg_sv_GW and Ni_sv_GW at 900 eV": 1.6}}, {"distance_Å": 1.5, "all_electrons_eV": 4.457, "VASP_eV": {"Mg and Ni at 400 eV": 3.717, "Mg_pv and Ni_pv at 500 eV": 4.69, "Mg_sv_GW and Ni_sv_GW at 900 eV": 4.532}, "error_in_%": {"Mg and Ni at 400 eV": -16.6, "Mg_pv and Ni_pv at 500 eV": 5.2, "Mg_sv_GW and Ni_sv_GW at 900 eV": 1.7}}, {"distance_Å": 1.6, "all_electrons_eV": 2.471, "VASP_eV": {"Mg and Ni at 400 eV": 2.208, "Mg_pv and Ni_pv at 500 eV": 2.615, "Mg_sv_GW and Ni_sv_GW at 900 eV": 2.515}}, {"distance_Å": 1.8, "all_electrons_eV": 0.198, "VASP_eV": {"Mg and Ni at 400 eV": 0.173, "Mg_pv and Ni_pv at 500 eV": 0.254, "Mg_sv_GW and Ni_sv_GW at 900 eV": 0.214}}, {"distance_Å": 2.0, "all_electrons_eV": -0.827, "VASP_eV": {"Mg and Ni at 400 eV": -0.824, "Mg_pv and Ni_pv at 500 eV": -0.8, "Mg_sv_GW and Ni_sv_GW at 900 eV": -0.819}}]}, "notes_on_the_results": {"doubts": ["The free Ni atom was run several times, for different pairs, and ended in determinants within 0.001 eV of each other, which differ in how its open shell is filled. Their highest filled levels run from -5.02 to -4.99 eV, so that level is unsure by 0.6%.", "At 1.2 Å a coupled-cluster amplitude is over 0.25, so one determinant describes the pair poorly, and MP2 and CCSD(T) are less sure there.", "At 1.3, 1.4, 1.5, 1.6, 1.8, 2, 2.2 Å MP2 is over 1.5 eV and over 10% from CCSD(T), so its second order isn't enough there."]}, "run_times": ["a free atom's levels in PySCF, in r²SCAN and then Hartree–Fock, to choose its frozen core, 2 runs (1 atoms): 2 to 14 s each on 16 vCPUs (AMD EPYC).", "all-electron runs of a free atom in PySCF: a search of its configurations in r²SCAN, and then LDA, PBE0, ωB97M-V, Hartree–Fock, MP2 and CCSD(T), 2 runs (1 atoms): 10 to 123 s each on 16 vCPUs (AMD EPYC).", "all-electron runs of the pair at each distance in PySCF: a search of its configurations in r²SCAN, and then LDA, PBE0, ωB97M-V, Hartree–Fock, MP2 and CCSD(T) (2 atoms): 2,331 s on 16 vCPUs (AMD EPYC).", "a search of the pair's configurations, in all-electron Hartree–Fock in PySCF (2 atoms): 451 s on 16 vCPUs (Intel Xeon).", "all-electron runs of a free atom in PySCF, from each high-spin filling of its s and d orbitals: r²SCAN, LDA, PBE0, ωB97M-V, Hartree–Fock, MP2 and CCSD(T) (1 atoms): 142 s on 16 vCPUs (AMD EPYC).", "all-electron r²SCAN single points without spin in PySCF, of the pair and its atoms (2 atoms): 102 s on 16 vCPUs (Intel Xeon)."]}